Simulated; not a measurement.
{"formula": "Na2ZnP2O7", "space_group": "P4_2/mnm", "property": "shifts of the vibrations at Γ with pressure", "method": {"name": "harmonic modes at Γ, from force constants by perturbation theory in r²SCAN, in cells with 2% less and more volume, with the shape and atoms relaxed", "program": "The DFT code, with our own scripts for the modes and their slopes", "known_error": "In our tests on 14 insulators without moments, half of 62 measured slopes, all under 10 cm⁻¹ per GPa, were met within 0.4, and nine in ten within 1.1."}, "notes": ["A Grüneisen parameter is −d ln ν/d ln V, and a slope is that times the frequency over the bulk modulus, both at zero pressure and 0 K.", "A line whose frequency is imaginary or zero is given no shift.", "Under 50 cm⁻¹ neither a Grüneisen parameter nor a slope counts as a value, since a small error in the forces can change them much.", "In our tests, two codes' Grüneisen parameters differed by up to 0.15 for lines above 170 cm⁻¹, and mostly by up to 0.4 for those from 90 to 150, and none under 90 was compared. For a line near 90 cm⁻¹ that pressure softens fast, they were −5.9 and −4.4.", "Polar modes are taken at their transverse frequencies.", "A negative frequency is an imaginary one.", "The remaining notes are on the crystal's structure and ground state.", "A real form can lie above another if it is made at high pressure or temperature. DFT can also misrank two forms, as r²SCAN puts rutile above anatase, and hcp Co above bcc.", "The gap in r²SCAN is typically 20 to 30% too narrow, by our tests."], "caution": "Some of these results are doubtful; see the notes after them.", "values": {"highest_mode_slope_cm-1_per_GPa": null, "highest_mode_gruneisen_parameter": null, "least_gruneisen_parameter_of_modes_from_50_cm-1": null, "modes": [{"frequency_cm-1": -91, "symmetry": "Eg", "allowed_in": "Raman", "gruneisen_parameter": null, "slope_cm-1_per_GPa": null, "kinetic_energy_and_motion": "O 92%; bends P₂O₇ groups"}, {"frequency_cm-1": -66, "symmetry": "Eu", "allowed_in": "infrared", "gruneisen_parameter": null, "slope_cm-1_per_GPa": null, "kinetic_energy_and_motion": "O 90%; bends P₂O₇ groups"}, {"frequency_cm-1": 19, "symmetry": "Eg", "allowed_in": "Raman", "gruneisen_parameter": null, "slope_cm-1_per_GPa": null, "kinetic_energy_and_motion": "O 47%, Zn 26%, P 26%; shifts P₂O₇ groups"}, {"frequency_cm-1": 24, "symmetry": "A2g", "allowed_in": "neither Raman nor infrared", "gruneisen_parameter": null, "slope_cm-1_per_GPa": null, "kinetic_energy_and_motion": "Na 85%"}, {"frequency_cm-1": 30, "symmetry": "B1g", "allowed_in": "Raman", "gruneisen_parameter": null, "slope_cm-1_per_GPa": null, "kinetic_energy_and_motion": "Na 88%"}, {"frequency_cm-1": 66, "symmetry": "Eu", "allowed_in": "infrared", "gruneisen_parameter": null, "slope_cm-1_per_GPa": null, "kinetic_energy_and_motion": "Na 91%"}, {"frequency_cm-1": 78, "symmetry": "B1g", "allowed_in": "Raman", "gruneisen_parameter": null, "slope_cm-1_per_GPa": null, "kinetic_energy_and_motion": "Na 53%, Zn 35%"}, {"frequency_cm-1": 78, "symmetry": "A1u", "allowed_in": "neither Raman nor infrared", "gruneisen_parameter": null, "slope_cm-1_per_GPa": null, "kinetic_energy_and_motion": "Zn 64%, O 36%"}, {"frequency_cm-1": 83, "symmetry": "A2g", "allowed_in": "neither Raman nor infrared", "gruneisen_parameter": null, "slope_cm-1_per_GPa": null, "kinetic_energy_and_motion": "Na 74%, O 22%"}, {"frequency_cm-1": 88, "symmetry": "Eg", "allowed_in": "Raman", "gruneisen_parameter": null, "slope_cm-1_per_GPa": null, "kinetic_energy_and_motion": "O 47%, Na 21%, P 17%"}, {"frequency_cm-1": 91, "symmetry": "B2u", "allowed_in": "neither Raman nor infrared", "gruneisen_parameter": null, "slope_cm-1_per_GPa": null, "kinetic_energy_and_motion": "O 83%, P 17%; turns P₂O₇ groups"}, {"frequency_cm-1": 101, "symmetry": "Eu", "allowed_in": "infrared", "gruneisen_parameter": null, "slope_cm-1_per_GPa": null, "kinetic_energy_and_motion": "Na 51%, Zn 23%, O 16%"}, {"frequency_cm-1": 104, "symmetry": "Eg", "allowed_in": "Raman", "gruneisen_parameter": null, "slope_cm-1_per_GPa": null, "kinetic_energy_and_motion": "O 42%, Zn 26%, P 24%; shifts P₂O₇ groups"}, {"frequency_cm-1": 107, "symmetry": "A1u", "allowed_in": "neither Raman nor infrared", "gruneisen_parameter": null, "slope_cm-1_per_GPa": null, "kinetic_energy_and_motion": "O 74%, P 20%; turns P₂O₇ groups"}, {"frequency_cm-1": 108, "symmetry": "Eu", "allowed_in": "infrared", "gruneisen_parameter": null, "slope_cm-1_per_GPa": null, "kinetic_energy_and_motion": "Na 83%"}, {"frequency_cm-1": 113, "symmetry": "B2g", "allowed_in": "Raman", "gruneisen_parameter": null, "slope_cm-1_per_GPa": null, "kinetic_energy_and_motion": "Zn 56%, O 27%"}, {"frequency_cm-1": 118, "symmetry": "Eg", "allowed_in": "Raman", "gruneisen_parameter": null, "slope_cm-1_per_GPa": null, "kinetic_energy_and_motion": "O 57%, Zn 24%"}, {"frequency_cm-1": 124, "symmetry": "Eu", "allowed_in": "infrared", "gruneisen_parameter": null, "slope_cm-1_per_GPa": null, "kinetic_energy_and_motion": "Na 39%, O 29%, Zn 17%"}, {"frequency_cm-1": 127, "symmetry": "B1g", "allowed_in": "Raman", "gruneisen_parameter": null, "slope_cm-1_per_GPa": null, "kinetic_energy_and_motion": "O 39%, Na 27%, Zn 19%"}, {"frequency_cm-1": 138, "symmetry": "B1u", "allowed_in": "neither Raman nor infrared", "gruneisen_parameter": null, "slope_cm-1_per_GPa": null, "kinetic_energy_and_motion": "O 42%, Na 34%, P 25%; shifts P₂O₇ groups"}, {"frequency_cm-1": 140, "symmetry": "Eu", "allowed_in": "infrared", "gruneisen_parameter": null, "slope_cm-1_per_GPa": null, "kinetic_energy_and_motion": "O 42%, Zn 27%, Na 23%"}, {"frequency_cm-1": 140, "symmetry": "A2u", "allowed_in": "infrared", "gruneisen_parameter": null, "slope_cm-1_per_GPa": null, "kinetic_energy_and_motion": "Na 94%"}, {"frequency_cm-1": 141, "symmetry": "B1g", "allowed_in": "Raman", "gruneisen_parameter": null, "slope_cm-1_per_GPa": null, "kinetic_energy_and_motion": "O 49%, Na 31%"}, {"frequency_cm-1": 144, "symmetry": "A2u", "allowed_in": "infrared", "gruneisen_parameter": null, "slope_cm-1_per_GPa": null, "kinetic_energy_and_motion": "Na 40%, O 32%, Zn 26%"}, {"frequency_cm-1": 145, "symmetry": "B1u", "allowed_in": "neither Raman nor infrared", "gruneisen_parameter": null, "slope_cm-1_per_GPa": null, "kinetic_energy_and_motion": "Na 66%, O 22%"}, {"frequency_cm-1": 146, "symmetry": "A1g", "allowed_in": "Raman", "gruneisen_parameter": null, "slope_cm-1_per_GPa": null, "kinetic_energy_and_motion": "Na 57%, O 28%, P 15%"}, {"frequency_cm-1": 146, "symmetry": "Eg", "allowed_in": "Raman", "gruneisen_parameter": null, "slope_cm-1_per_GPa": null, "kinetic_energy_and_motion": "Na 63%, O 25%"}, {"frequency_cm-1": 150, "symmetry": "A2g", "allowed_in": "neither Raman nor infrared", "gruneisen_parameter": null, "slope_cm-1_per_GPa": null, "kinetic_energy_and_motion": "O 49%, Na 38%; turns P₂O₇ groups"}, {"frequency_cm-1": 158, "symmetry": "Eu", "allowed_in": "infrared", "gruneisen_parameter": null, "slope_cm-1_per_GPa": null, "kinetic_energy_and_motion": "O 68%, Zn 17%"}, {"frequency_cm-1": 160, "symmetry": "A1g", "allowed_in": "Raman", "gruneisen_parameter": null, "slope_cm-1_per_GPa": null, "kinetic_energy_and_motion": "Na 96%"}, {"frequency_cm-1": 161, "symmetry": "B2g", "allowed_in": "Raman", "gruneisen_parameter": null, "slope_cm-1_per_GPa": null, "kinetic_energy_and_motion": "Na 89%"}, {"frequency_cm-1": 162, "symmetry": "Eg", "allowed_in": "Raman", "gruneisen_parameter": null, "slope_cm-1_per_GPa": null, "kinetic_energy_and_motion": "Na 88%"}, {"frequency_cm-1": 179, "symmetry": "B2g", "allowed_in": "Raman", "gruneisen_parameter": null, "slope_cm-1_per_GPa": null, "kinetic_energy_and_motion": "Na 60%, O 33%"}, {"frequency_cm-1": 182, "symmetry": "Eu", "allowed_in": "infrared", "gruneisen_parameter": null, "slope_cm-1_per_GPa": null, "kinetic_energy_and_motion": "Na 83%"}, {"frequency_cm-1": 189, "symmetry": "A2u", "allowed_in": "infrared", "gruneisen_parameter": null, "slope_cm-1_per_GPa": null, "kinetic_energy_and_motion": "Na 30%, Zn 29%, O 24%"}, {"frequency_cm-1": 196, "symmetry": "B1u", "allowed_in": "neither Raman nor infrared", "gruneisen_parameter": null, "slope_cm-1_per_GPa": null, "kinetic_energy_and_motion": "O 52%, Na 39%"}, {"frequency_cm-1": 206, "symmetry": "A1g", "allowed_in": "Raman", "gruneisen_parameter": null, "slope_cm-1_per_GPa": null, "kinetic_energy_and_motion": "O 43%, Na 32%, P 26%; shifts P₂O₇ groups"}, {"frequency_cm-1": 210, "symmetry": "B2g", "allowed_in": "Raman", "gruneisen_parameter": null, "slope_cm-1_per_GPa": null, "kinetic_energy_and_motion": "O 30%, P 26%, Zn 25%"}, {"frequency_cm-1": 211, "symmetry": "B2u", "allowed_in": "neither Raman nor infrared", "gruneisen_parameter": null, "slope_cm-1_per_GPa": null, "kinetic_energy_and_motion": "O 99%; bends P₂O₇ groups"}, {"frequency_cm-1": 217, "symmetry": "A2u", "allowed_in": "infrared", "gruneisen_parameter": null, "slope_cm-1_per_GPa": null, "kinetic_energy_and_motion": "O 64%, Na 19%; bends P₂O₇ groups"}, {"frequency_cm-1": 227, "symmetry": "A1u", "allowed_in": "neither Raman nor infrared", "gruneisen_parameter": null, "slope_cm-1_per_GPa": null, "kinetic_energy_and_motion": "O 84%, Zn 16%; bends P₂O₇ groups"}, {"frequency_cm-1": 227, "symmetry": "A2g", "allowed_in": "neither Raman nor infrared", "gruneisen_parameter": null, "slope_cm-1_per_GPa": null, "kinetic_energy_and_motion": "O 96%; bends P₂O₇ groups"}, {"frequency_cm-1": 234, "symmetry": "B1g", "allowed_in": "Raman", "gruneisen_parameter": null, "slope_cm-1_per_GPa": null, "kinetic_energy_and_motion": "O 87%; bends P₂O₇ groups"}, {"frequency_cm-1": 235, "symmetry": "B1u", "allowed_in": "neither Raman nor infrared", "gruneisen_parameter": null, "slope_cm-1_per_GPa": null, "kinetic_energy_and_motion": "Na 60%, O 35%"}, {"frequency_cm-1": 238, "symmetry": "A1g", "allowed_in": "Raman", "gruneisen_parameter": null, "slope_cm-1_per_GPa": null, "kinetic_energy_and_motion": "O 74%; bends P₂O₇ groups"}, {"frequency_cm-1": 240, "symmetry": "B2g", "allowed_in": "Raman", "gruneisen_parameter": null, "slope_cm-1_per_GPa": null, "kinetic_energy_and_motion": "O 60%, Na 24%; bends P₂O₇ groups"}, {"frequency_cm-1": 254, "symmetry": "Eg", "allowed_in": "Raman", "gruneisen_parameter": null, "slope_cm-1_per_GPa": null, "kinetic_energy_and_motion": "Zn 53%, O 39%"}, {"frequency_cm-1": 265, "symmetry": "Eu", "allowed_in": "infrared", "gruneisen_parameter": null, "slope_cm-1_per_GPa": null, "kinetic_energy_and_motion": "O 47%, Zn 43%"}, {"frequency_cm-1": 301, "symmetry": "B1u", "allowed_in": "neither Raman nor infrared", "gruneisen_parameter": null, "slope_cm-1_per_GPa": null, "kinetic_energy_and_motion": "O 92%; bends P₂O₇ groups"}, {"frequency_cm-1": 308, "symmetry": "Eg", "allowed_in": "Raman", "gruneisen_parameter": null, "slope_cm-1_per_GPa": null, "kinetic_energy_and_motion": "O 79%, P 15%; bends P₂O₇ groups"}, {"frequency_cm-1": 311, "symmetry": "A1g", "allowed_in": "Raman", "gruneisen_parameter": null, "slope_cm-1_per_GPa": null, "kinetic_energy_and_motion": "O 94%; bends P₂O₇ groups"}, {"frequency_cm-1": 317, "symmetry": "A2u", "allowed_in": "infrared", "gruneisen_parameter": null, "slope_cm-1_per_GPa": null, "kinetic_energy_and_motion": "O 87%; bends P₂O₇ groups"}, {"frequency_cm-1": 318, "symmetry": "Eu", "allowed_in": "infrared", "gruneisen_parameter": null, "slope_cm-1_per_GPa": null, "kinetic_energy_and_motion": "O 75%, P 16%; bends P₂O₇ groups"}, {"frequency_cm-1": 322, "symmetry": "Eg", "allowed_in": "Raman", "gruneisen_parameter": null, "slope_cm-1_per_GPa": null, "kinetic_energy_and_motion": "O 74%, Zn 21%"}, {"frequency_cm-1": 324, "symmetry": "B2g", "allowed_in": "Raman", "gruneisen_parameter": null, "slope_cm-1_per_GPa": null, "kinetic_energy_and_motion": "O 86%; bends P₂O₇ groups"}, {"frequency_cm-1": 331, "symmetry": "Eu", "allowed_in": "infrared", "gruneisen_parameter": null, "slope_cm-1_per_GPa": null, "kinetic_energy_and_motion": "O 76%, Zn 16%"}, {"frequency_cm-1": 436, "symmetry": "A1u", "allowed_in": "neither Raman nor infrared", "gruneisen_parameter": null, "slope_cm-1_per_GPa": null, "kinetic_energy_and_motion": "O 85%; bends P₂O₇ groups"}, {"frequency_cm-1": 460, "symmetry": "B1g", "allowed_in": "Raman", "gruneisen_parameter": null, "slope_cm-1_per_GPa": null, "kinetic_energy_and_motion": "O 87%; bends P₂O₇ groups"}, {"frequency_cm-1": 469, "symmetry": "B2u", "allowed_in": "neither Raman nor infrared", "gruneisen_parameter": null, "slope_cm-1_per_GPa": null, "kinetic_energy_and_motion": "O 75%, P 25%; bends P₂O₇ groups"}, {"frequency_cm-1": 470, "symmetry": "Eg", "allowed_in": "Raman", "gruneisen_parameter": null, "slope_cm-1_per_GPa": null, "kinetic_energy_and_motion": "O 91%; bends P₂O₇ groups"}, {"frequency_cm-1": 486, "symmetry": "A2g", "allowed_in": "neither Raman nor infrared", "gruneisen_parameter": null, "slope_cm-1_per_GPa": null, "kinetic_energy_and_motion": "O 73%, P 27%; bends P₂O₇ groups"}, {"frequency_cm-1": 488, "symmetry": "Eu", "allowed_in": "infrared", "gruneisen_parameter": null, "slope_cm-1_per_GPa": null, "kinetic_energy_and_motion": "O 90%; bends P₂O₇ groups"}, {"frequency_cm-1": 492, "symmetry": "A2u", "allowed_in": "infrared", "gruneisen_parameter": null, "slope_cm-1_per_GPa": null, "kinetic_energy_and_motion": "O 97%; bends P₂O₇ groups"}, {"frequency_cm-1": 496, "symmetry": "A1u", "allowed_in": "neither Raman nor infrared", "gruneisen_parameter": null, "slope_cm-1_per_GPa": null, "kinetic_energy_and_motion": "O 62%, P 37%; bends P₂O₇ groups"}, {"frequency_cm-1": 499, "symmetry": "B1g", "allowed_in": "Raman", "gruneisen_parameter": null, "slope_cm-1_per_GPa": null, "kinetic_energy_and_motion": "O 62%, P 37%; bends P₂O₇ groups"}, {"frequency_cm-1": 501, "symmetry": "B1u", "allowed_in": "neither Raman nor infrared", "gruneisen_parameter": null, "slope_cm-1_per_GPa": null, "kinetic_energy_and_motion": "O 100%; bends P₂O₇ groups"}, {"frequency_cm-1": 509, "symmetry": "B2u", "allowed_in": "neither Raman nor infrared", "gruneisen_parameter": null, "slope_cm-1_per_GPa": null, "kinetic_energy_and_motion": "O 84%, P 16%; bends P₂O₇ groups"}, {"frequency_cm-1": 510, "symmetry": "Eg", "allowed_in": "Raman", "gruneisen_parameter": null, "slope_cm-1_per_GPa": null, "kinetic_energy_and_motion": "O 56%, P 42%; bends P₂O₇ groups"}, {"frequency_cm-1": 511, "symmetry": "B2g", "allowed_in": "Raman", "gruneisen_parameter": null, "slope_cm-1_per_GPa": null, "kinetic_energy_and_motion": "O 97%; bends P₂O₇ groups"}, {"frequency_cm-1": 513, "symmetry": "A1g", "allowed_in": "Raman", "gruneisen_parameter": null, "slope_cm-1_per_GPa": null, "kinetic_energy_and_motion": "O 99%; bends P₂O₇ groups"}, {"frequency_cm-1": 515, "symmetry": "A2g", "allowed_in": "neither Raman nor infrared", "gruneisen_parameter": null, "slope_cm-1_per_GPa": null, "kinetic_energy_and_motion": "O 89%; bends P₂O₇ groups"}, {"frequency_cm-1": 516, "symmetry": "Eu", "allowed_in": "infrared", "gruneisen_parameter": null, "slope_cm-1_per_GPa": null, "kinetic_energy_and_motion": "O 59%, P 37%; bends P₂O₇ groups"}, {"frequency_cm-1": 545, "symmetry": "Eg", "allowed_in": "Raman", "gruneisen_parameter": null, "slope_cm-1_per_GPa": null, "kinetic_energy_and_motion": "O 71%, P 26%; bends P₂O₇ groups"}, {"frequency_cm-1": 553, "symmetry": "Eu", "allowed_in": "infrared", "gruneisen_parameter": null, "slope_cm-1_per_GPa": null, "kinetic_energy_and_motion": "O 72%, P 25%; bends P₂O₇ groups"}, {"frequency_cm-1": 593, "symmetry": "Eg", "allowed_in": "Raman", "gruneisen_parameter": null, "slope_cm-1_per_GPa": null, "kinetic_energy_and_motion": "O 81%, P 15%; bends P₂O₇ groups"}, {"frequency_cm-1": 616, "symmetry": "Eu", "allowed_in": "infrared", "gruneisen_parameter": null, "slope_cm-1_per_GPa": null, "kinetic_energy_and_motion": "O 83%; bends P₂O₇ groups"}, {"frequency_cm-1": 628, "symmetry": "B1u", "allowed_in": "neither Raman nor infrared", "gruneisen_parameter": null, "slope_cm-1_per_GPa": null, "kinetic_energy_and_motion": "O 71%, P 29%; bends P₂O₇ groups"}, {"frequency_cm-1": 630, "symmetry": "A2u", "allowed_in": "infrared", "gruneisen_parameter": null, "slope_cm-1_per_GPa": null, "kinetic_energy_and_motion": "O 78%, P 19%; bends P₂O₇ groups"}, {"frequency_cm-1": 638, "symmetry": "A1g", "allowed_in": "Raman", "gruneisen_parameter": null, "slope_cm-1_per_GPa": null, "kinetic_energy_and_motion": "O 72%, P 28%; bends P₂O₇ groups"}, {"frequency_cm-1": 653, "symmetry": "B2g", "allowed_in": "Raman", "gruneisen_parameter": null, "slope_cm-1_per_GPa": null, "kinetic_energy_and_motion": "O 75%, P 22%; bends P₂O₇ groups"}, {"frequency_cm-1": 685, "symmetry": "B1u", "allowed_in": "neither Raman nor infrared", "gruneisen_parameter": null, "slope_cm-1_per_GPa": null, "kinetic_energy_and_motion": "P 53%, O 47%; stretches P–O symmetrically"}, {"frequency_cm-1": 692, "symmetry": "A2u", "allowed_in": "infrared", "gruneisen_parameter": null, "slope_cm-1_per_GPa": null, "kinetic_energy_and_motion": "P 58%, O 42%; stretches P–O symmetrically"}, {"frequency_cm-1": 704, "symmetry": "A1g", "allowed_in": "Raman", "gruneisen_parameter": null, "slope_cm-1_per_GPa": null, "kinetic_energy_and_motion": "O 51%, P 48%; stretches P–O symmetrically"}, {"frequency_cm-1": 716, "symmetry": "B2g", "allowed_in": "Raman", "gruneisen_parameter": null, "slope_cm-1_per_GPa": null, "kinetic_energy_and_motion": "O 52%, P 48%; stretches P–O symmetrically"}, {"frequency_cm-1": 905, "symmetry": "Eg", "allowed_in": "Raman", "gruneisen_parameter": null, "slope_cm-1_per_GPa": null, "kinetic_energy_and_motion": "O 80%, P 20%; stretches P–O"}, {"frequency_cm-1": 919, "symmetry": "Eu", "allowed_in": "infrared", "gruneisen_parameter": null, "slope_cm-1_per_GPa": null, "kinetic_energy_and_motion": "O 79%, P 21%; stretches P–O"}, {"frequency_cm-1": 1010, "symmetry": "Eg", "allowed_in": "Raman", "gruneisen_parameter": null, "slope_cm-1_per_GPa": null, "kinetic_energy_and_motion": "O 99%; stretches P–O"}, {"frequency_cm-1": 1015, "symmetry": "Eu", "allowed_in": "infrared", "gruneisen_parameter": null, "slope_cm-1_per_GPa": null, "kinetic_energy_and_motion": "O 99%; stretches P–O"}, {"frequency_cm-1": 1025, "symmetry": "A2u", "allowed_in": "infrared", "gruneisen_parameter": null, "slope_cm-1_per_GPa": null, "kinetic_energy_and_motion": "O 82%, P 17%; stretches P–O symmetrically"}, {"frequency_cm-1": 1030, "symmetry": "B1u", "allowed_in": "neither Raman nor infrared", "gruneisen_parameter": null, "slope_cm-1_per_GPa": null, "kinetic_energy_and_motion": "O 84%, P 16%; stretches P–O symmetrically"}, {"frequency_cm-1": 1038, "symmetry": "B2g", "allowed_in": "Raman", "gruneisen_parameter": null, "slope_cm-1_per_GPa": null, "kinetic_energy_and_motion": "O 80%, P 19%; stretches P–O symmetrically"}, {"frequency_cm-1": 1041, "symmetry": "A1g", "allowed_in": "Raman", "gruneisen_parameter": null, "slope_cm-1_per_GPa": null, "kinetic_energy_and_motion": "O 82%, P 18%; stretches P–O symmetrically"}, {"frequency_cm-1": 1059, "symmetry": "A1u", "allowed_in": "neither Raman nor infrared", "gruneisen_parameter": null, "slope_cm-1_per_GPa": null, "kinetic_energy_and_motion": "O 59%, P 41%; stretches P–O antisymmetrically"}, {"frequency_cm-1": 1063, "symmetry": "Eg", "allowed_in": "Raman", "gruneisen_parameter": null, "slope_cm-1_per_GPa": null, "kinetic_energy_and_motion": "O 56%, P 44%; stretches P–O antisymmetrically"}, {"frequency_cm-1": 1078, "symmetry": "B1g", "allowed_in": "Raman", "gruneisen_parameter": null, "slope_cm-1_per_GPa": null, "kinetic_energy_and_motion": "O 59%, P 41%; stretches P–O antisymmetrically"}, {"frequency_cm-1": 1078, "symmetry": "Eu", "allowed_in": "infrared", "gruneisen_parameter": null, "slope_cm-1_per_GPa": null, "kinetic_energy_and_motion": "O 56%, P 44%; stretches P–O antisymmetrically"}, {"frequency_cm-1": 1129, "symmetry": "B2u", "allowed_in": "neither Raman nor infrared", "gruneisen_parameter": null, "slope_cm-1_per_GPa": null, "kinetic_energy_and_motion": "O 58%, P 42%; stretches P–O antisymmetrically"}, {"frequency_cm-1": 1153, "symmetry": "Eg", "allowed_in": "Raman", "gruneisen_parameter": null, "slope_cm-1_per_GPa": null, "kinetic_energy_and_motion": "O 56%, P 44%; stretches P–O antisymmetrically"}, {"frequency_cm-1": 1161, "symmetry": "A2g", "allowed_in": "neither Raman nor infrared", "gruneisen_parameter": null, "slope_cm-1_per_GPa": null, "kinetic_energy_and_motion": "O 58%, P 42%; stretches P–O antisymmetrically"}, {"frequency_cm-1": 1167, "symmetry": "B1u", "allowed_in": "neither Raman nor infrared", "gruneisen_parameter": null, "slope_cm-1_per_GPa": null, "kinetic_energy_and_motion": "O 56%, P 44%; stretches P–O antisymmetrically"}, {"frequency_cm-1": 1177, "symmetry": "Eu", "allowed_in": "infrared", "gruneisen_parameter": null, "slope_cm-1_per_GPa": null, "kinetic_energy_and_motion": "O 57%, P 43%; stretches P–O antisymmetrically"}, {"frequency_cm-1": 1179, "symmetry": "A2u", "allowed_in": "infrared", "gruneisen_parameter": null, "slope_cm-1_per_GPa": null, "kinetic_energy_and_motion": "O 55%, P 45%; stretches P–O antisymmetrically"}, {"frequency_cm-1": 1192, "symmetry": "A1g", "allowed_in": "Raman", "gruneisen_parameter": null, "slope_cm-1_per_GPa": null, "kinetic_energy_and_motion": "O 56%, P 44%; stretches P–O antisymmetrically"}, {"frequency_cm-1": 1241, "symmetry": "B2g", "allowed_in": "Raman", "gruneisen_parameter": null, "slope_cm-1_per_GPa": null, "kinetic_energy_and_motion": "O 55%, P 45%; stretches P–O antisymmetrically"}], "bulk_modulus_GPa": 58, "percent_change_of_axes_for_1_percent_of_volume": {"a": 0.27, "c": 0.47}}, "structure": {"cell": {"a": 7.717, "c": 10.242}, "sites": [["Na", "4f", 0.1442, 0.1442, 0], ["Na", "4g", 0.3066, 0.6934, 0], ["Zn", "4d", 0, 0.5, 0.25], ["P", "8j", 0.3612, 0.3612, 0.2096], ["O", "4e", 0, 0, 0.3476], ["O", "8j", 0.3633, 0.3633, 0.3561], ["O", "16k", 0.0808, 0.692, 0.3547]], "relaxed_in": "r²SCAN", "starting_structure": "a calculated one from the Materials Project"}, "ground_state": {"method": "r²SCAN", "program": "dft", "energy_above_hull_meV_per_atom": 9, "magnetic_order": "none"}, "notes_on_the_results": {"notes": ["Those differ slightly, which adds to the error of any difference between the runs, and can by itself fail a check.", "The line at 24 cm⁻¹ would turn imaginary within the range of volume, so its slope holds only close to the relaxed crystal.", "An imaginary frequency means that in r²SCAN the crystal would distort along that vibration. Moving the atoms along the vibration at 91i cm⁻¹ would lower the space group to P2_1/c or C2/m, or further, depending on how its components are combined.", "No shift counts as a value, since the structure is unstable as calculated.", "Its harmonic spectrum, by frozen waves, has a mode of 97i cm⁻¹ at X, so the crystal may distort at 0 K, and all of this is for the undistorted structure.", "The remaining notes are on the crystal's structure and ground state.", "The crystal lies 9 meV per atom above another structure of this formula, one from the Materials Project in space group P2_1/c."]}, "run_times": {"this_property": ["r²SCAN relaxation in a fixed cell, 7 runs (48 atoms, 64 k-points): from 11 s (2 steps) to 94 s (6 steps) on 16 vCPUs, summing to 6.3 min.", "r²SCAN DFPT Γ-point phonons with their ground state (48 atoms, 3×3×3 k-mesh): 26 min on 16 vCPUs (Intel Xeon).", "r²SCAN DFPT Γ-point phonons with their ground state, 2 runs (48 atoms, 3×3×3 k-mesh): 3.4 to 4.1 min each on 16 vCPUs (Intel Xeon).", "Together these used 11 vCPU-hours."]}}